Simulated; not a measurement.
{"formula": "Lu2O2(O2)", "space_group": "C2/m", "property": "lattice thermal conductivity", "of": {"temperature_K": 600}, "method": {"name": "the phonons' Boltzmann equation with three-phonon, four-phonon and isotope scattering, and wave-like tunnelling between branches, on forces from r²SCAN", "program": "The DFT code, phono3py 4.13 and FourPhonon 1.3, with our own scripts for the force constants", "known_error": "In our test of r²SCAN near 300 K on 44 crystals that are bonded in three dimensions, it lay typically 13% above single crystals' measured values and 50% above polycrystals', and one in ten was off by a factor of 2."}, "notes": ["The conductivity is a mean over directions, for the perfect lattice as it is at 0 K, whether or not that survives to this temperature.", "The force constants were fitted to the forces in 244 randomly displaced supercells, with Born charges found by perturbation theory with r²SCAN.", "The strongest bonds set the cubic forces' share, which says little of a loosely held atom.", "The carriers' medians are weighted by the heat that each mode carries, and that of the free path needn't be the product of the other two. These medians follow whichever modes still carry the heat, so more scattering can raise them.", "Branches are counted from the lowest at each wavevector.", "The phonons' mesh has 1,890 wavevectors, and a listed mode's share of the heat is that of all its equivalent wavevectors together. The modes nearest Γ also stand for the longer waves that the mesh misses, so their shares, and those of the lowest frequencies, depend on the mesh.", "Tunnelling between branches is in the conductivity, and is left out of the shares of the heat and of the medians.", "The grains' walls are taken to scatter every phonon. The values by axis within one grain have the bulk crystal's tunnelling.", "Wavevectors q are in the reciprocal axes of the conventional cell.", "The remaining notes are on the crystal's structure and ground state.", "The gap in r²SCAN is typically 20 to 30% too narrow, by our tests."], "structure": {"cell": {"a": 6.762, "b": 3.577, "c": 6.035, "beta": 95.77}, "sites": [["Lu", "4i", 0.1795, 0, 0.2278], ["O", "4i", 0.1454, 0, 0.8535], ["O", "4i", 0.4042, 0, 0.5478]], "relaxed_in": "r²SCAN", "starting_structure": "a calculated one from the Alexandria database"}, "values": {"conductivity_W_per_m_K": 9.2, "conductivity_by_axis_W_per_m_K": {"a": 9.9, "b": 9.6, "c": 8.1}, "isotopically_pure_conductivity_W_per_m_K": 9.2, "conductivity_in_100_nm_grains_W_per_m_K": 6.4, "conductivity_by_axis_within_one_100_nm_grain_W_per_m_K": {"a": 7.1, "b": 6.7, "c": 5.3}, "frequency_below_which_heat_is_carried_in_100_nm_grains_cm-1": {"50%": 92, "90%": 183}, "percent_of_heat_by_the_lowest_three_branches_in_100_nm_grains": 68, "lattice_thermal_diffusivity_mm2_per_s": 2.9, "isochoric_heat_capacity_MJ_per_m3_K": 3.19, "heat_carriers": {"median_free_path_nm": 29, "median_speed_km_per_s": 2.7, "median_lifetime_ps": 9.6, "percent_of_heat_capacity_that_carries_half_the_heat": 1.5}, "frequency_below_which_heat_is_carried_cm-1": {"50%": 75, "90%": 159}, "percent_of_heat_by_frequency_cm-1": {"0 to 50": 30, "50 to 100": 37, "100 to 150": 21, "150 to 200": 6, "200 to 250": 0, "250 to 300": 1, "over 300": 5}, "percent_of_heat_by_branch": {"1": 24, "2": 26, "3": 27, "4": 8, "5": 7, "6": 3, "7 to 18": 6}, "modes_that_carry_the_most_heat": [{"branch": 3, "at": "q = (0, 1/15, 0)", "equivalent_wavevectors": 2, "frequency_cm-1": 32, "speed_km_per_s": 5.0, "lifetime_ps": 69, "percent_of_heat": 2.1}, {"branch": 3, "at": "q = (0, 1/15, 1/9)", "equivalent_wavevectors": 4, "frequency_cm-1": 47, "speed_km_per_s": 5.3, "lifetime_ps": 36, "percent_of_heat": 2.1}, {"branch": 3, "at": "q = (0, 0, 1/9)", "equivalent_wavevectors": 2, "frequency_cm-1": 31, "speed_km_per_s": 5.0, "lifetime_ps": 63, "percent_of_heat": 1.8}, {"branch": 3, "at": "q = (1/7, 1/15, 0)", "equivalent_wavevectors": 4, "frequency_cm-1": 51, "speed_km_per_s": 5.2, "lifetime_ps": 24, "percent_of_heat": 1.4}, {"branch": 3, "at": "q = (1/7, 0, 0)", "equivalent_wavevectors": 2, "frequency_cm-1": 39, "speed_km_per_s": 5.7, "lifetime_ps": 31, "percent_of_heat": 1.4}, {"branch": 2, "at": "q = (0, 1/15, 0)", "equivalent_wavevectors": 2, "frequency_cm-1": 21, "speed_km_per_s": 3.2, "lifetime_ps": 99, "percent_of_heat": 1.2}, {"branch": 3, "at": "q = (1/7, 1/15, 1/9)", "equivalent_wavevectors": 4, "frequency_cm-1": 63, "speed_km_per_s": 5.2, "lifetime_ps": 25, "percent_of_heat": 1.2}, {"branch": 2, "at": "q = (0, 0, 1/9)", "equivalent_wavevectors": 2, "frequency_cm-1": 21, "speed_km_per_s": 3.7, "lifetime_ps": 72, "percent_of_heat": 1.1}], "heat_capacity_weighted_anharmonic_linewidth_percent_of_frequency": 2.7, "cubic_forces_at_classical_thermal_displacements_percent_of_harmonic": 25, "four_phonon_percent_of_heat_carrying_phonons_scattering": 6, "tunnelling_percent_of_conductivity": 3}, "ground_state": {"method": "r²SCAN", "program": "dft", "energy_above_hull_meV_per_atom": 25, "magnetic_order": "none"}, "notes_on_the_results": {"notes": ["The conductivity would be 7% higher without four-phonon scattering, and 1% lower in the relaxation-time approximation.", "Our own correction for the longest sound waves, which phono3py's mesh samples poorly, gives 10% of the conductivity.", "Tunnelling isn't calculated again for the mean values without four-phonon scattering, with one isotope of each element and in grains, but is held at 0.28 W/(m K).", "By the fitted force constants, the lowest optical mode at Γ is 104 cm⁻¹, moving the atoms mostly along b, with 96% of its kinetic energy on Lu; and the lowest mode of the waves that double the cell, at q = (0, 0, 1/2), is 68 cm⁻¹, moving the atoms mostly along b, with 92% of its kinetic energy on Lu.", "A separate calculation of its harmonic spectrum, by frozen waves, found no imaginary mode at its own wavevectors."]}, "run_times": {"this_property": ["Drawing of randomly displaced supercells: 1 s on 4 vCPUs (AMD EPYC).", "r²SCAN single point, 248 runs: from 6 s (18 atoms, 2×2×2 k-mesh) to 37 s (30 atoms, 18 k-points) on 4 vCPUs (AMD EPYC), summing to 54 min.", "r²SCAN DFPT permittivity and Born charges with their ground state (6 atoms, 128 k-points, further k-points of its own for the field's response): 15 s on 4 vCPUs (AMD EPYC).", "phono3py and FourPhonon, phonon Boltzmann transport with three-phonon scattering and randomly sampled four-phonon processes, after a fit of force constants to given forces (6 atoms, 1,890 three-phonon q-points): 5.4 min on 16 vCPUs (AMD EPYC).", "Together these used 5.1 vCPU-hours."]}}